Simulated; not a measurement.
{"formula": "CdSeCl", "space_group": "P2/m", "property": "relaxed structure and formation energy", "method": {"name": "r²SCAN+rVV10", "program": "dft"}, "notes": ["The hull is built from a list of measured and predicted phases of these elements, in the same method. Most of those were relaxed by a learned potential and then loosely by DFT, which in a few left the potential's cell as it was.", "The formation energy is relative to hcp Cd, trigonal Se and Cl₂ molecules.", "Our list of phases has no other structure of this formula, so none was compared.", "The gap in r²SCAN+rVV10 is typically 20 to 30% too narrow, by our tests."], "structure": {"cell": {"a": 5.505, "b": 4.226, "c": 7.071, "beta": 98.45}, "sites": [["Cd", "2m", 0.1939, 0, 0.291], ["Se", "2n", 0.2112, 0.5, 0.0699], ["Cl", "2m", 0.2796, 0, 0.6519]], "relaxed_in": "r²SCAN+rVV10", "before_relaxation": {"source": "a calculated one from the Alexandria database", "space_group": "P2/m", "cell": {"a": 5.732, "b": 4.295, "c": 7.339, "beta": 101.25}, "sites": [["Cd", "2m", 0.1641, 0, 0.2966], ["Se", "2n", 0.2019, 0.5, 0.0869], ["Cl", "2m", 0.2864, 0, 0.6492]]}}, "values": {"formation_energy_eV_per_atom": -0.882, "energy_above_hull_meV_per_atom": 74, "cohesive_energy_eV_per_atom": 2.66, "band_gap_eV": 1.7, "gap_is_direct": false, "least_direct_gap_eV": 1.83, "density_g_per_cm3": 4.63, "volume_Å3_per_atom": 27.12, "magnetic_order": "none", "dimensions_of_bonding": 3, "is_polar": false, "nearest_neighbours_Å": {"Se–Se": 2.39, "Cd–Cl": 2.53}, "neighbours": {"Cd": "3 Cl (1 at 2.53, 1 at 2.70 and 1 at 2.87 Å) and 2 Se at 2.64 Å [distorted CdCl₃Se₂ trigonal bipyramid]", "Se": "1 Se at 2.39 Å and 2 Cd at 2.64 Å", "Cl": "3 Cd (1 at 2.53, 1 at 2.70 and 1 at 2.87 Å)"}, "shortest_distances_of_other_pairs_Å": {"Cd–Cd": 3.89}, "lowest_mixture_of_other_formulas": [{"formula": "CdCl2", "space_group": "R-3m", "share_of_atoms": 0.5, "formation_energy_eV_per_atom": -1.429, "structure_is_from": "the Materials Project"}, {"formula": "CdSe", "space_group": "P6_3mc", "share_of_atoms": 0.333, "formation_energy_eV_per_atom": -0.726, "structure_is_from": "the Materials Project"}, {"formula": "Se", "share_of_atoms": 0.167}], "energy_above_that_mixture_meV_per_atom": 74}, "notes_on_the_results": {"notes": ["DFT reaches this structure both by itself and after a learned potential has taken the relaxation's first steps. No distortion of lower symmetry was looked for, except any that an order of spins or orbitals brings, so the crystal may be unstable against one.", "Through its 2 Se and 3 Cl, Cd shares edges with 2 Cd, and corners with 4 Cd (Cd–Se/Cl–Cd 106 to 163°).", "No moments survive from a start with parallel spins.", "The band gap is indirect, from the zone-boundary point k = (0, 0, 0.5) to a point near k = (0.24, 0, 0.12). The least direct gap lies at a point near k = (0.24, 0, 0.12). Here k is in the reciprocal axes of the conventional cell."], "on_the_method": {"known_error": "On compounds with a large volume per atom in our tests, it missed measured formation enthalpies by 0.06 eV per atom and volumes by 1.7% on average. Its competing phases and elements may have used any of our builds. Put on one zero, their energies agreed within 0.13 meV per atom in nine of ten, but about one magnetic run in fifty ended in another state."}}, "run_times": {"relaxation_and_ground_state": ["The learned potential PET-MAD, first guess at the structure, which DFT may not use (6 atoms): 16 s on 4 vCPUs (AMD EPYC).", "r²SCAN+rVV10 single point, 3 runs (6 atoms): from 10 s (60 k-points, spin-polarised) to 20 s (240 k-points) on 4 vCPUs (Intel Xeon), summing to 41 s.", "r²SCAN+rVV10 relaxation, 3 runs (6 atoms): from 11 s (40 k-points, 2 steps) to 22 s (60 k-points, 8 steps) on 4 vCPUs (Intel Xeon), summing to 50 s.", "r²SCAN+rVV10 single point with band energies, 3 runs (6 atoms, 60 k-points): from 11 s (bands at 10 k-points) to 16 s (bands at 120 k-points) on 4 vCPUs (Intel Xeon), summing to 40 s.", "Together these used 9.8 vCPU-minutes."]}}